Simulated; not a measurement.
{"property": "core-level binding energies and their shifts (XPS)", "surface": "bare Cu(111)", "species": "What this step leaves on the surface.", "step": "Dissociative adsorption, on bare Cu(111): N₂H₄ dissociates at its N–N bond", "equation": "N₂H₄ → NH₂* + NH₂*", "notation": "A star marks what is bound to the surface.", "molecules": ["N₂H₄, hydrazine"], "structure_from": "r²SCAN+rVV10 in our DFT code relaxed it, after a search with a learned potential. In that functional the step's energy is -2.11 eV, where a negative one is downhill. That doesn't show that the step occurs, and the product may have lower forms.", "series": ["Core levels after a step on several surfaces: N₂H₄ dissociates at its N–N bond, changing the surface"], "slab": "The slab was cut from the bulk crystal, with 4 atomic layers. The lowest 2 are held at the bulk's places. Here its cell has 64 Cu, 2 N and 4 H in all, on 0.88 nm², which makes 1.14 of the added species per nm².", "definition": "A binding energy is the energy that takes one electron out of that atom's core shell, with the other electrons relaxed and the nuclei held, as in the main line of an X-ray photoelectron spectrum (XPS). It counts from the Fermi level. For a shift from a gas, the clean face's work function is added. A shift is this line less the other, so that a positive one is a higher binding energy. Its initial-state part is the change in the depth of the shell's Kohn–Sham level without a hole, and its final-state part is the rest, which is negative where the hole is better screened. Satellites, multiplets and vibrations are left out.", "method": "Plane-wave PAW DFT in VASP 6.6.1, in r²SCAN, RPBE and PBEsol, all on that one structure, with a cutoff of 450 eV, real-space projectors, Gaussian smearing of 0.15 eV, a shifted 4×4 mesh, and the Coulomb kernel cut off across the vacuum. The PAW files are Cu, N_GW and H. Each energy is the difference of two self-consistent total energies, with and without the hole (ΔSCF). The hole is spherical and has no spin, and the rest of the core is frozen. The runs have no spin. The electron goes to the Fermi level. Our own classical correction, for a charge and its mirror image with the calculated dipole, takes out the repulsion of the hole's periodic images. Charges are Bader's, from critic2, and count the hole's own. They're only a rough guide to a shift, since a hole makes its atom's basin swell, and the border between two atoms of one element moves easily. So a species' gain of Bader electrons overstates what the hole draws from the slab, most of all where its atom is bonded to the surface. A bond here is a distance within about 0.4 Å of the sum of two covalent radii.", "scale": "The calculation gives only differences, so each functional is made to match one measured line of each element, which no shift depends on: N 1s at 405.52 eV in NH3 gas (as given by Jana and Herbert, 2023); Cu 2p3/2 at 932.7 eV from the Fermi level in copper (as given by the X-Ray Data Booklet).", "known_errors": "Our lab check was on faces of metals, clean and with atoms or small molecules. r²SCAN missed 19 measured shifts of the substrate's own top atoms by 0.07 eV on average, or 20% of their mean size (RPBE by 0.06 eV and PBEsol by 0.06 eV), and by 0.1 at most, and had the right sign in 15 of the 15 of 0.2 eV or more. It missed 34 binding energies by 0.20 eV on average, or 0.05% (RPBE by 0.26 eV and PBEsol by 0.27 eV), and by 0.7 at most. In a change of those from one species or surface to another it missed by 0.29 eV, or 23% of the changes' mean size. That met our own marks. On the molecules by which we chose the PAW files, r²SCAN's shifts differed on average from those of all-electron PySCF, whose whole core relaxes, by 0.04 eV for N (1%; 8 molecules; 0.02 eV in the final-state part alone) and 0.09 eV for Cu (16%; 3 molecules; 0.10 eV in the final-state part alone). In tests on Al, Cu or Ru, a line moved by 0.02 eV on average and 0.07 at most with the holes twice as far apart, at the same coverage (6 holes, in PBEsol); by 0.01 eV on average and 0.02 at most with a finer k-mesh (6 holes, in PBEsol); by 0.04 eV on average and 0.14 at most with a cutoff of 600 eV and exact projectors (6 holes, in r²SCAN). At the top of a tall species the holes' distance moved one by 0.11 eV. No thicker slab of a metal was tested. No shift of a surface species from a free molecule was checked against measurements, and such a one also has the error of the face's vacuum level. The lines are for this coverage, and include the field of the species in the other cells. In three PBEsol tests outside metals, a quarter of the coverage moved a line by 0.14 to 0.37 eV, or 14 to 27% of the species' change to the vacuum level. A line also depends on its structure: bonds 0.02 Å shorter moved one molecule's Hf 4f by 0.22 eV.", "substrate": {"about": "Its own lines are of a hole in a supercell of 64 atoms of the bulk crystal, at the slab's calculated lattice. The scales' crystals have lattices of their own, so even a pure metal's line can differ a little from the one that sets its scale.", "binding_energy_eV": {"Cu 2p3/2": {"r²SCAN": 932.8, "RPBE": 932.81, "PBEsol": 932.81}}, "clean_face's_work_function_eV": {"r²SCAN": 4.85, "RPBE": 4.61, "PBEsol": 4.92}, "work_function_with_the_species_in_r²SCAN_eV": 4.04}, "lines": [{"line": "N 1s", "atom": "N1", "which_is": "N in NH2, bonded to 2 H, and to 2 Cu of the surface", "atoms_like_it_with_itself": 2, "bond_lengths_ang": {"H": [1.02, 1.02], "surface Cu": [1.96, 1.96]}, "height_over_the_clean_face's_outermost_heavy_atom_ang": 1.6, "binding_energy_eV": {"r²SCAN": 397.56, "RPBE": 397.62, "PBEsol": 397.69}, "shifts": [{"from": "free N2H4's N bonded to 2 H and N", "eV": {"r²SCAN": -3.55, "RPBE": -3.7, "PBEsol": -3.39}, "initial-state_part_in_r²SCAN_eV": 0.62, "final-state_part_in_r²SCAN_eV": -4.17}], "in_r²SCAN": {"bader_charge_without_and_with_the_hole_e": [-1.25, -1.23], "species'_gain_of_bader_electrons_with_the_hole": 0.57, "correction_for_the_hole's_images_already_included_eV": -0.01}}, {"line": "Cu 2p3/2", "atom": "Cu2", "which_is": "surface Cu bonded to 9 Cu, and to N of the species", "atoms_like_it_with_itself": 4, "bond_lengths_ang": {"Cu": "2.48 to 2.60", "species N": [1.96]}, "height_over_the_clean_face's_outermost_heavy_atom_ang": 0.1, "binding_energy_eV": {"r²SCAN": 932.5, "RPBE": 932.52, "PBEsol": 932.53}, "shifts": [{"from": "the substrate's own line", "eV": {"r²SCAN": -0.31, "RPBE": -0.29, "PBEsol": -0.28}, "initial-state_part_in_r²SCAN_eV": -0.14, "final-state_part_in_r²SCAN_eV": -0.17}], "in_r²SCAN": {"bader_charge_without_and_with_the_hole_e": [0.2, 0.69], "correction_for_the_hole's_images_already_included_eV": 0.0}}], "agreement_of_the_functionals": {"shifts_whose_sign_they_agree_on": 2, "shifts_whose_sign_they_disagree_on": 0, "their_mean_span": "0.17 eV, or 9% of the shifts' mean size"}, "clean_face's_top_atoms'_binding_energies_in_r²SCAN_eV": ["Cu bonded to 9 Cu, 0.0 Å deep: 932.48", "Cu bonded to 12 Cu, 2.0 Å deep: 932.77"], "structure": {"about": "In Å, with z along the outward normal. The atoms with lines are numbered, and the rest of the species and the slab's nearest atoms follow.", "cell_ang": [[10.07, 0.0, 0.0], [-5.035, 8.721, 0.0], [0.0, 0.0, 19.0]], "atoms": ["N1 0.00 0.00 0.00", "Cu2 0.61 -1.12 -1.49", "N -2.52 4.36 0.00", "H -3.22 3.95 0.61", "H -1.81 4.77 0.60", "H -0.70 -0.40 0.61", "H 0.71 0.41 0.60", "Cu -3.19 5.45 -1.49", "Cu -0.67 1.09 -1.49", "Cu -1.91 3.24 -1.49", "Cu 0.64 -2.54 -3.57", "Cu -0.69 -3.30 -1.63", "Cu 3.15 -1.09 -1.64", "Cu -1.97 -1.14 -1.67", "Cu -0.64 -0.37 -3.63", "Cu 1.86 -0.38 -3.64", "Cu 1.92 1.11 -1.67", "Cu 4.44 -3.25 -1.67", "Cu 0.55 -5.50 -1.67"]}, "run_times": ["the ground state of a slab in VASP, in PBEsol and then RPBE and then r²SCAN (70 atoms): 1,723 s on 16 vCPUs (Intel Xeon).", "a core hole of a slab in VASP, in PBEsol and then RPBE and then r²SCAN, 2 runs (70 atoms): 1,722 to 1,874 s each on 16 vCPUs (AMD EPYC, Intel Xeon)."]}